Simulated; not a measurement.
{"material": "amorphous Be₀.₉Ca₀.₁O₁ on 4H-SiC", "family": "amorphous insulators on GaN and silicon carbide", "design": {"channel": "4H-SiC", "host": "Be", "guest": "Ca", "share": 0.1, "nitrogen": 0}, "what": "one cell of amorphous Be₀.₉Ca₀.₁O₁", "formula": "Be66Ca7O73", "method": "Quenched from the melt with the learned potential PET-MAD, which also gave the vibrations, and relaxed with its cell in r²SCAN (our DFT code). The gap with vibrations is from one snapshot, so its difference from the gap at rest is noisy. A gap is at Γ. It passes over one filled level for every 20 anions, and up to as many empty ones that are spread over fewer than ten atoms. The optical permittivity is from r²SCAN in VASP.", "check_against_measurements": {"summary": "Barriers for holes were compared with 18 photoemission values from three groups, mostly of simple oxides on GaN. A change of insulator within one group's values was 0.63 eV off, against 1.03 eV for predicting no change, but among the metal oxides alone it was hardly better than predicting no change. Barriers for electrons failed the same check (1.6 eV off, no better than no change), and oxynitrides, the interface's own dipole and the other properties are unchecked.", "properties": {"barrier for holes": {"bar": "missed, with an error in a change of 0.63 eV, where 0.5 was allowed and predicting no change gives 1.03", "least_change_taken_as_resolved": "0.65 eV"}}, "failed": {"barrier for electrons": "an error in a change of 1.63 eV, against a bar of 0.50 and 1.60 for predicting no change"}}, "known_limit": "Against 12 measured cases on GaN and SiC, ten of this method's conduction edges were within about 0.8 eV, as often high as low. MgO's was about 3 eV too low, and that of an oxide of Al and Ti 1.5 eV too high. So a change in the barrier for electrons between insulators was no better than predicting none.", "caveats": ["By our own rule, a cell is partly crystallised if its cations' strongest Bragg peak is over half a perfect crystal's. Glassy ones have 0.15 to 0.4 of it, and some lie between.", "The hybrid's gaps of these glasses can miss those of real films by about 2 eV either way. Silica's is 9.9 eV against a measured 8.9 (Afanas'ev and Stesmans, 2000), and MgO's barriers on GaN are 2.3 eV for holes and 0.1 for electrons, against a measured 1.2 and 2.8 (Supardan and colleagues, 2019)."], "quench_ps": 15.6, "partly_crystallised": false, "density_g_cm3": 2.341, "optical_permittivity_zz": 2.625, "gap_ev": {"r2scan": 4.684, "hse06": 5.751, "dielectric_dependent_pbe0": 7.696, "dielectric_dependent_pbe0_with_vibrations": 7.285}, "cations": {"Be": {"anions_around": 3.424, "median_bond_angstrom": 1.584}, "Ca": {"anions_around": 5.429, "median_bond_angstrom": 2.369}}, "largest_force_left_ev_angstrom": 0.043, "structure_from_learned_potential": {"lattice_angstrom": [[11.337, 0.0, 0.0], [0.0, 11.337, 0.0], [0.0, 0.0, 11.337]], "sites_fractional": [["Be", 0.7664, 0.2454, 0.5459], ["Be", 0.6152, 0.8307, 0.8776], ["O", 0.1725, 0.8512, 0.2465], ["O", 0.2994, 0.5598, 0.147], ["O", 0.6468, 0.7728, 0.0135], ["O", 0.1242, 0.2564, 0.9744], ["O", 0.1052, 0.3663, 0.7637], ["O", 0.855, 0.5473, 0.3413], ["Be", 0.3435, 0.5346, 0.8666], ["O", 0.9695, 0.8977, 0.1583], ["O", 0.3653, 0.868, 0.3636], ["Be", 0.2725, 0.8604, 0.4767], ["O", 0.6024, 0.2727, 0.3138], ["Ca", 0.0204, 0.335, 0.3785], ["O", 0.2293, 0.4711, 0.9223], ["O", 0.9256, 0.6273, 0.6363], ["O", 0.6006, 0.8548, 0.5276], ["Be", 0.4366, 0.5102, 0.1735], ["Be", 0.6895, 0.2559, 0.958], ["Be", 0.6884, 0.9076, 0.6126], ["Ca", 0.5612, 0.8952, 0.3332], ["O", 0.0584, 0.5319, 0.4405], ["Be", 0.0367, 0.5868, 0.5675], ["O", 0.4306, 0.0757, 0.7811], ["Be", 0.865, 0.8555, 0.7566], ["O", 0.8318, 0.1651, 0.6316], ["O", 0.6972, 0.6439, 0.6016], ["O", 0.24, 0.187, 0.6703], ["Be", 0.8729, 0.1884, 0.8538], ["Be", 0.4519, 0.4407, 0.7362], ["Be", 0.7937, 0.798, 0.9879], ["Be", 0.3915, 0.7656, 0.8489], ["Be", 0.3914, 0.286, 0.0818], ["O", 0.6773, 0.4721, 0.9835], ["Be", 0.618, 0.6685, 0.094], ["Be", 0.1963, 0.4957, 0.443], ["O", 0.8131, 0.298, 0.9022], ["O", 0.2582, 0.3328, 0.1246], ["O", 0.9975, 0.1667, 0.7995], ["Ca", 0.6315, 0.5927, 0.8027], ["Be", 0.947, 0.762, 0.1534], ["Be", 0.9378, 0.5865, 0.7681], ["O", 0.477, 0.4565, 0.8792], ["O", 0.4449, 0.2954, 0.7177], ["Be", 0.2187, 0.4534, 0.2019], ["Ca", 0.1619, 0.6486, 0.02], ["Be", 0.1021, 0.7736, 0.3286], ["Be", 0.1245, 0.4801, 0.8381], ["Be", 0.6354, 0.9195, 0.0527], ["Be", 0.5184, 0.216, 0.4175], ["O", 0.8866, 0.4831, 0.0437], ["Be", 0.6602, 0.3372, 0.4154], ["O", 0.5742, 0.452, 0.6614], ["O", 0.7808, 0.9341, 0.0393], ["Be", 0.7935, 0.2252, 0.1576], ["Be", 0.4723, 0.0502, 0.0937], ["O", 0.5132, 0.6263, 0.5061], ["Be", 0.3063, 0.8333, 0.245], ["Be", 0.7483, 0.9728, 0.9063], ["Be", 0.2483, 0.3426, 0.9726], ["O", 0.3435, 0.6647, 0.928], ["Be", 0.7941, 0.4632, 0.4238], ["O", 0.3273, 0.7743, 0.5765], ["Be", 0.3893, 0.6639, 0.5251], ["Be", 0.4118, 0.128, 0.2709], ["O", 0.2711, 0.9975, 0.5157], ["O", 0.6529, 0.6952, 0.3612], ["O", 0.6032, 0.9703, 0.9142], ["Be", 0.1042, 0.8965, 0.1404], ["O", 0.5889, 0.213, 0.8771], ["O", 0.5634, 0.9689, 0.1518], ["O", 0.064, 0.4747, 0.2104], ["Ca", 0.4452, 0.9152, 0.6524], ["Be", 0.7525, 0.0898, 0.7138], ["Be", 0.538, 0.4697, 0.0081], ["Be", 0.1571, 0.2463, 0.1048], ["Be", 0.6138, 0.5374, 0.5625], ["O", 0.4087, 0.306, 0.4389], ["O", 0.6239, 0.2547, 0.5332], ["Be", 0.6218, 0.7209, 0.5031], ["Be", 0.814, 0.7011, 0.6137], ["O", 0.2865, 0.5868, 0.4894], ["Be", 0.473, 0.2955, 0.8679], ["O", 0.4681, 0.5122, 0.3068], ["Be", 0.5498, 0.321, 0.629], ["Be", 0.9669, 0.1893, 0.1881], ["Be", 0.2693, 0.3084, 0.456], ["Be", 0.5703, 0.276, 0.1764], ["O", 0.2488, 0.4166, 0.3411], ["O", 0.8152, 0.8421, 0.623], ["Be", 0.9565, 0.4241, 0.1454], ["O", 0.1643, 0.8881, 0.0215], ["O", 0.9015, 0.7154, 0.0298], ["Be", 0.8028, 0.434, 0.9217], ["Be", 0.8726, 0.982, 0.1242], ["Be", 0.3904, 0.4193, 0.3627], ["Be", 0.1871, 0.3147, 0.6669], ["O", 0.0507, 0.0789, 0.5845], ["O", 0.7195, 0.6116, 0.1652], ["O", 0.5046, 0.5995, 0.0812], ["Be", 0.9667, 0.1398, 0.6658], ["O", 0.4883, 0.3859, 0.1122], ["Be", 0.2101, 0.6955, 0.5516], ["Be", 0.3828, 0.9919, 0.8787], ["O", 0.0967, 0.1851, 0.2126], ["O", 0.7997, 0.0765, 0.8405], ["Be", 0.5618, 0.5762, 0.3799], ["O", 0.8204, 0.3323, 0.4547], ["Be", 0.9945, 0.5707, 0.3138], ["O", 0.6576, 0.4761, 0.4386], ["O", 0.6817, 0.2497, 0.0941], ["O", 0.4753, 0.0845, 0.3865], ["Be", 0.7575, 0.516, 0.0829], ["Be", 0.5663, 0.0827, 0.8271], ["O", 0.4572, 0.1772, 0.1534], ["O", 0.8282, 0.5531, 0.8421], ["O", 0.3559, 0.7936, 0.1232], ["O", 0.3464, 0.5244, 0.7227], ["O", 0.0343, 0.5804, 0.8695], ["Be", 0.1849, 0.1098, 0.5533], ["O", 0.1768, 0.2047, 0.435], ["Be", 0.3646, 0.1835, 0.7243], ["O", 0.767, 0.8328, 0.8488], ["O", 0.1414, 0.7837, 0.4609], ["Be", 0.3013, 0.8914, 0.0398], ["Be", 0.9169, 0.5943, 0.956], ["O", 0.9014, 0.3098, 0.1982], ["O", 0.3632, 0.269, 0.9446], ["O", 0.5222, 0.7677, 0.8025], ["Be", 0.3802, 0.6639, 0.0704], ["O", 0.8665, 0.1083, 0.1633], ["O", 0.29, 0.0739, 0.2807], ["O", 0.0046, 0.7008, 0.2638], ["Ca", 0.1268, 0.9777, 0.848], ["Ca", 0.0126, 0.8905, 0.5726], ["O", 0.1452, 0.6115, 0.6428], ["O", 0.6453, 0.0159, 0.686], ["Be", 0.1866, 0.1487, 0.3113], ["O", 0.2141, 0.3945, 0.5599], ["Be", 0.3464, 0.0128, 0.3967], ["Be", 0.0776, 0.2632, 0.8491], ["Be", 0.2537, 0.5227, 0.624], ["O", 0.3211, 0.8821, 0.829], ["Be", 0.7498, 0.6257, 0.2949], ["O", 0.3731, 0.0053, 0.0115], ["O", 0.993, 0.8788, 0.7636]]}, "structure_after_r2scan": {"lattice_angstrom": [[11.764, 0.448, -0.097], [0.448, 11.139, 0.062], [-0.097, 0.062, 11.08]], "sites_fractional": [["Be", 0.7818, 0.2472, 0.556], ["Be", 0.5889, 0.8353, 0.8943], ["O", 0.1735, 0.8071, 0.2401], ["O", 0.3045, 0.5654, 0.1337], ["O", 0.6517, 0.7628, 0.005], ["O", 0.1337, 0.2786, 0.9606], ["O", 0.0947, 0.3728, 0.7442], ["O", 0.8412, 0.5581, 0.3704], ["Be", 0.3486, 0.5463, 0.8525], ["O", 0.984, 0.8911, 0.1455], ["O", 0.3549, 0.857, 0.369], ["Be", 0.2668, 0.856, 0.4863], ["O", 0.5925, 0.2613, 0.3194], ["Ca", 0.0159, 0.3393, 0.3946], ["O", 0.2357, 0.4822, 0.8846], ["O", 0.9242, 0.6222, 0.646], ["O", 0.5942, 0.8589, 0.5354], ["Be", 0.4426, 0.5143, 0.1717], ["Be", 0.6875, 0.2471, 0.9568], ["Be", 0.686, 0.9096, 0.6148], ["Ca", 0.5454, 0.884, 0.3316], ["O", 0.0586, 0.539, 0.4553], ["Be", 0.0376, 0.5825, 0.5858], ["O", 0.4427, 0.078, 0.774], ["Be", 0.8806, 0.8459, 0.7485], ["O", 0.844, 0.1434, 0.6306], ["O", 0.699, 0.6409, 0.6041], ["O", 0.2506, 0.1883, 0.6705], ["Be", 0.8771, 0.1774, 0.8669], ["Be", 0.466, 0.4484, 0.7306], ["Be", 0.8029, 0.7841, 0.9892], ["Be", 0.3802, 0.7809, 0.837], ["Be", 0.3921, 0.2893, 0.0733], ["O", 0.6711, 0.4698, 0.9848], ["Be", 0.6137, 0.6657, 0.0931], ["Be", 0.1919, 0.5069, 0.4401], ["O", 0.806, 0.2881, 0.9083], ["O", 0.2626, 0.3391, 0.1182], ["O", 0.9969, 0.1735, 0.807], ["Ca", 0.6373, 0.6018, 0.8098], ["Be", 0.9496, 0.759, 0.1657], ["Be", 0.9254, 0.5769, 0.7776], ["O", 0.4735, 0.4617, 0.8766], ["O", 0.4517, 0.3028, 0.7093], ["Be", 0.2505, 0.4572, 0.1941], ["Ca", 0.1614, 0.657, 0.9941], ["Be", 0.0982, 0.7643, 0.3407], ["Be", 0.1254, 0.5033, 0.7982], ["Be", 0.6503, 0.9205, 0.0565], ["Be", 0.4963, 0.2072, 0.3946], ["O", 0.8733, 0.4683, 0.0507], ["Be", 0.6338, 0.3321, 0.4257], ["O", 0.5907, 0.4495, 0.677], ["O", 0.7847, 0.9204, 0.0494], ["Be", 0.7999, 0.2191, 0.1446], ["Be", 0.4809, 0.0463, 0.0835], ["O", 0.5084, 0.6253, 0.5233], ["Be", 0.3036, 0.8113, 0.2494], ["Be", 0.7585, 0.9562, 0.9023], ["Be", 0.2502, 0.3523, 0.9473], ["O", 0.3384, 0.6777, 0.9168], ["Be", 0.7895, 0.4594, 0.4423], ["O", 0.3173, 0.7707, 0.5989], ["Be", 0.3855, 0.6426, 0.5739], ["Be", 0.3961, 0.1149, 0.2533], ["O", 0.2712, 0.9978, 0.5134], ["O", 0.631, 0.693, 0.3666], ["O", 0.6159, 0.9686, 0.9146], ["Be", 0.1136, 0.8836, 0.1368], ["O", 0.5921, 0.2137, 0.8702], ["O", 0.5697, 0.9632, 0.1519], ["O", 0.023, 0.4766, 0.2368], ["Ca", 0.434, 0.9203, 0.6408], ["Be", 0.7664, 0.081, 0.718], ["Be", 0.5369, 0.47, 0.0055], ["Be", 0.1594, 0.2647, 0.0945], ["Be", 0.6185, 0.5337, 0.5713], ["O", 0.4071, 0.308, 0.4348], ["O", 0.6468, 0.2567, 0.5482], ["Be", 0.6112, 0.7207, 0.5131], ["Be", 0.8122, 0.6968, 0.6094], ["O", 0.2776, 0.5923, 0.4963], ["Be", 0.4751, 0.2987, 0.8623], ["O", 0.4625, 0.5189, 0.3107], ["Be", 0.5736, 0.3149, 0.6479], ["Be", 0.9722, 0.1939, 0.1748], ["Be", 0.2733, 0.3107, 0.45], ["Be", 0.5689, 0.2668, 0.1765], ["O", 0.2524, 0.4331, 0.3348], ["O", 0.8125, 0.8404, 0.6163], ["Be", 0.9327, 0.4204, 0.168], ["O", 0.1763, 0.8998, 0.02], ["O", 0.9044, 0.6996, 0.0476], ["Be", 0.7978, 0.4258, 0.9268], ["Be", 0.8874, 0.9782, 0.1027], ["Be", 0.3864, 0.4321, 0.3683], ["Be", 0.1855, 0.3142, 0.6607], ["O", 0.0631, 0.0961, 0.5853], ["O", 0.7085, 0.6024, 0.1745], ["O", 0.5031, 0.6031, 0.0776], ["Be", 0.9728, 0.1463, 0.6691], ["O", 0.4878, 0.3841, 0.1105], ["Be", 0.2059, 0.7006, 0.5682], ["Be", 0.3788, 0.005, 0.8678], ["O", 0.0977, 0.2018, 0.1987], ["O", 0.8127, 0.0648, 0.8488], ["Be", 0.5502, 0.5794, 0.3892], ["O", 0.8457, 0.3397, 0.4882], ["Be", 0.9749, 0.5766, 0.3336], ["O", 0.6531, 0.4685, 0.4417], ["O", 0.6796, 0.2355, 0.0977], ["O", 0.4559, 0.0775, 0.3768], ["Be", 0.7484, 0.5076, 0.0883], ["Be", 0.5767, 0.079, 0.8139], ["O", 0.4546, 0.1734, 0.1477], ["O", 0.8238, 0.5435, 0.8489], ["O", 0.3646, 0.799, 0.1271], ["O", 0.368, 0.5463, 0.6982], ["O", 0.0241, 0.5738, 0.8752], ["Be", 0.1922, 0.1143, 0.553], ["O", 0.1867, 0.2115, 0.4255], ["Be", 0.3746, 0.1923, 0.7182], ["O", 0.7988, 0.8227, 0.8509], ["O", 0.1368, 0.7944, 0.4743], ["Be", 0.3071, 0.9035, 0.0456], ["Be", 0.9164, 0.5785, 0.9698], ["O", 0.8866, 0.2997, 0.2139], ["O", 0.3666, 0.2739, 0.933], ["O", 0.5108, 0.78, 0.8057], ["Be", 0.3788, 0.6714, 0.0621], ["O", 0.8912, 0.1122, 0.1166], ["O", 0.2801, 0.0646, 0.2629], ["O", 0.9865, 0.7134, 0.2939], ["Ca", 0.1266, 0.9825, 0.8321], ["Ca", 0.9897, 0.9183, 0.5505], ["O", 0.1467, 0.595, 0.6681], ["O", 0.6558, 0.0235, 0.6922], ["Be", 0.1868, 0.157, 0.298], ["O", 0.2246, 0.394, 0.5582], ["Be", 0.3339, 0.004, 0.3884], ["Be", 0.0704, 0.278, 0.8409], ["Be", 0.2594, 0.5158, 0.6203], ["O", 0.3128, 0.9046, 0.8136], ["Be", 0.7344, 0.6228, 0.3077], ["O", 0.3834, 0.0039, 0.0044], ["O", 0.9999, 0.8831, 0.742]]}, "run_times": ["r²SCAN and HSE06 on the channel's crystal in our DFT code (8 atoms): 8 s on 16 vCPUs (Intel Xeon).", "melt, quench and vibrations of the glass with PET-MAD, 6 runs (146 atoms): 3,150 to 4,422 s each on 4 vCPUs (AMD EPYC).", "r²SCAN relaxation of the glass in our DFT code, 6 runs (146 atoms): 110 to 325 s each on 16 vCPUs (Intel Xeon).", "levels of the glass in our DFT code, once with HSE06 and twice with dielectric-dependent PBE0, 6 runs (146 atoms): 280 to 797 s each on 16 vCPUs (Intel Xeon).", "melt and quench of the insulator on the channel with PET-MAD, 10 runs (318 atoms): 688 to 2,479 s each on 16 vCPUs (AMD EPYC, Intel Xeon).", "r²SCAN relaxation of the stack in our DFT code, 10 runs (414 atoms): 169 to 435 s each on 16 vCPUs (Intel Xeon)."]}